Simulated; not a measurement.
{"formula": "Ca2FeAgN", "space_group": "P4/mmm", "property": "band gap", "method": {"name": "HSE06, without phonons or spin–orbit coupling", "program": "dft", "known_error": "In our tests HSE06 left no gap in two magnets that are measured to have one of about 1 eV or more."}, "notes": ["The calculation keeps the crystal's symmetry, so it could miss a gap that needs orbitals or charges to order, or atoms to pair.", "The remaining notes are on the crystal's structure and ground state.", "r²SCAN can give a metal moments that are too large, or that the real one lacks, and can choose the wrong order.", "r²SCAN puts the magnetic metals Cr, Fe and Co too low in energy beside many of their compounds, so this crystal's energy above the hull may be too high."], "structure": {"cell": {"a": 5.063, "c": 3.662}, "sites": [["Ca", "2e", 0, 0.5, 0.5], ["Fe", "1a", 0, 0, 0], ["Ag", "1c", 0.5, 0.5, 0], ["N", "1b", 0, 0, 0.5]], "relaxed_in": "r²SCAN", "starting_structure": "a calculated one from the Alexandria database"}, "values": {"band_gap_eV": 0.0}, "ground_state": {"method": "r²SCAN", "program": "dft", "energy_above_hull_meV_per_atom": 64, "band_gap_eV": 0.0, "magnetic_order": "antiferromagnetic"}, "run_times": {"this_property": ["HSE06 single point with band energies, 2 runs (10 atoms, 5×5×5 k-mesh, bands at 8 k-points, spin-polarised): 67 s to 1.8 min each on 16 vCPUs (AMD EPYC).", "PBEsol+U single point, 2 runs (10 atoms, 16 k-points, spin-polarised): 7 to 9 s each on 4 vCPUs.", "PBEsol+U search for the lowest filling of the orbitals (10 atoms, 16 k-points, spin-polarised, light settings): 10 s on 4 vCPUs (AMD EPYC).", "Together these used 48 vCPU-minutes."]}}